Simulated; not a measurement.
{"title": "The residual resistivity of RuAl (CsCl type) with N between the sites, 6.1 for each 100 of all its sites", "composition, at.%": {"Ru": 47.1, "Al": 47.1, "N": 5.8}, "the perfect crystal": "RuAl (CsCl type), Pm-3m (221)", "series": ["The residual resistivity of RuAl (CsCl type) with N between the sites", "The residual resistivity of RuAl (CsCl type) with defects, about 6 for each 100 of all the crystal's sites", "The residual resistivity of conductors with N between the sites, about 6 for each 100 of all the crystal's sites"], "method": "The Kubo–Greenwood formula, summed by our own script on the levels and velocities of plane-wave PAW DFT in VASP 6.6.1, in r²SCAN, PBEsol and LDA, all on structures that PBEsol relaxed at 520 eV on 2×2×2 k-points. Each method has one self-consistent run on each cell, on 8 other inequivalent k-points, at 400 eV, with a Gaussian smearing of 0.1 eV and the PBE PAW datasets N, Al and Ru. The runs have no spin, and no moments were tried. A periodic cell conducts perfectly by itself, so each one's conductivity, as a mean over directions, was summed with an added scattering rate η of 0.1 to 0.5 eV (a Lorentzian's half width), and fitted to 1/(ρ + aη) + cη. The result is the cells' mean ρ, and the extrapolation is our own. The atoms are at rest, so it leaves out phonons, as well as grain boundaries, surfaces, spin–orbit coupling and localisation beyond the cell.", "structures found by": "Three supercells of different shapes each had 106 Ru and 106 Al sites. In each, 13 N atoms were put at random, but at least 2.45 Å apart, on images of one place. That place is the lowest that the learned potential PET-MAD found for a lone one, by relaxing it from 4 holes and points between neighbours. Each cell was shaken and relaxed on PET-MAD, and PBEsol then relaxed its atoms and its cell. The disorder is frozen in, and wasn't annealed. We didn't calculate whether the crystal would hold so much, or would hold it in this form, so a real film may instead have other defects, clusters or a second phase.", "our tests": "We compared about 680 of our results with about 3 defects for each 100 sites, in PBEsol, with the dilute limit by another method and program, which they needn't match exactly. In hosts with ample carriers, about 530 defects with no spin gave a median of 0.99 times that limit, with four fifths between 0.78 and 1.22 times, and all between 0.3 and 2.5. Another 70 weak scatterers, whose limit is under 5 µΩ·cm, gave 0.8 to 2.3 times, and 34 that were run with spin 0.2 to 1.9. In semimetals and other hosts with few carriers, 46 gave 0.1 to 3.3 times. That leaves out the cases that we call unresolved and ten whose guests lay in another place, and no larger amount was compared. The functionals share these errors, so their spread is no bound on them.", "lab check": "This method narrowly passed its lab check on crystals. r²SCAN (or PBEsol, for three with moments) was off by a factor of 1.32 on average, where our limit for passing is 1.35, against the measured residual resistivities of 21 crystals with 2 to 26% of vacancies or solutes. It gave 0.6 to 1.3 times the measured value, but 3.5 times for one nitride whose perfect crystal is unstable. It put in the right order all ten pairs that differ only in amount, and whose measured values differ by over 20%. None had interstitials or exchanged atoms, and none was of NiAl, TiN, Ru, Mo, Rh or Ir.", "results": {"r²SCAN": {"the residual resistivity, in µΩ·cm": 28.1, "the same from each cell alone, µΩ·cm": [26.6, 31.2, 26.4], "the same from η of 0.2 to 0.6 eV, µΩ·cm": 29.6, "the same for the perfect crystal, which should give zero, µΩ·cm": 0.2, "states at the Fermi level, per eV and atom": 0.69, "the perfect crystal's states there": 0.78}, "PBEsol": {"the residual resistivity, in µΩ·cm": 28.6, "the same from each cell alone, µΩ·cm": [27.9, 32.3, 25.6], "the same from η of 0.2 to 0.6 eV, µΩ·cm": 30.2, "the same for the perfect crystal, which should give zero, µΩ·cm": 0.2, "states at the Fermi level, per eV and atom": 0.75, "the perfect crystal's states there": 0.81}, "LDA": {"the residual resistivity, in µΩ·cm": 28.6, "the same from each cell alone, µΩ·cm": [27.9, 32.1, 25.6], "the same from η of 0.2 to 0.6 eV, µΩ·cm": 30.1, "the same for the perfect crystal, which should give zero, µΩ·cm": 0.2, "states at the Fermi level, per eV and atom": 0.75, "the perfect crystal's states there": 0.81}}, "the methods' range, as % of their mean": 2, "the resistivity over the number of defects for each 100 of all the sites, µΩ·cm": {"r²SCAN": 4.6, "PBEsol": 4.7, "LDA": 4.7}, "the relaxed cells, in PBEsol": {"density, g/cm³": 7.91, "the perfect crystal's density, g/cm³": 8.06, "swelling over the perfect crystal with as many sites, % by volume (unsure by 0.5 points or more)": 3.3, "a guest's mean number of host atoms within 1.25 times its distance from the second nearest": {"Al": 2.0, "Ru": 4.0}, "the largest principal strain of any cell against the perfect crystal, at equal volumes, % (unsure by up to 2 points)": 1.0, "rms move of the atoms from their sites, Å": 0.14, "shortest and typical distance from an atom of the first element to the nearest of the second, Å": {"N–N": [3.08, 3.85], "N–Al": [1.76, 1.84], "N–Ru": [2.04, 2.08], "Al–Al": [2.47, 2.92], "Al–Ru": [2.39, 2.55], "Ru–Ru": [2.88, 2.94]}}, "the first cell": {"vectors, Å": [[0.0, -12.145, 5.985], [2.997, -6.072, -11.969], [14.991, 3.037, 2.994]], "atoms, Å": [["N", 7.51, -9.1, -4.54], ["N", 1.5, -9.12, 4.5], ["N", 1.45, -6.09, -1.44], ["N", 4.54, -6.07, -1.46], ["N", 16.44, -9.13, -1.5], ["N", 10.5, -12.13, -1.48], ["N", 14.98, -10.64, 4.46], ["N", 7.51, -12.17, 1.46], ["N", 4.57, -10.67, -0.01], ["N", 16.44, -4.49, -2.99], ["N", 14.97, -1.52, 4.45], ["N", 7.5, -9.09, 4.52], ["N", 6.0, -7.55, -7.45], ["Al", 4.49, -10.58, -7.48], ["Al", 4.49, -16.76, -4.52], ["Al", 4.5, -13.68, -4.51], ["Al", 4.5, -13.74, -1.56], ["Al", 4.49, -10.64, -4.55], ["Al", 4.52, -10.7, -1.84], ["Al", 4.52, -10.61, 1.83], ["Al", 4.52, -10.7, 4.56], ["Al", 4.17, -7.54, -7.55], ["Al", 4.45, -7.58, -4.48], ["Al", 4.51, -7.91, -1.52], ["Al", 4.52, -7.6, 1.55], ["Al", 4.51, -7.5, 4.52], ["Al", 4.45, -4.58, -7.52], ["Al", 4.48, -4.51, -4.51], ["Al", 4.52, -4.22, -1.44], ["Al", 4.57, -4.48, 1.52], ["Al", 7.54, -10.65, -7.46], ["Al", 4.56, -13.74, 1.46], ["Al", 4.55, -1.5, -1.48], ["Al", 4.58, -1.52, 1.53], ["Al", 7.5, -16.74, -4.51], ["Al", 7.49, -13.71, -4.51], ["Al", 7.49, -13.79, -1.55], ["Al", 7.5, -10.94, -4.46], ["Al", 7.51, -10.59, -1.54], ["Al", 7.55, -10.32, 1.52], ["Al", 7.53, -10.94, 4.52], ["Al", 7.84, -7.53, -7.49], ["Al", 7.55, -7.25, -4.48], ["Al", 7.5, -7.57, -1.5], ["Al", 7.5, -7.51, 1.51], ["Al", 7.53, -7.25, 4.49], ["Al", 10.49, -13.66, -4.49], ["Al", 7.52, -4.56, -7.52], ["Al", 7.5, -4.55, -4.49], ["Al", 7.52, -4.51, -1.48], ["Al", 7.52, -4.54, 1.5], ["Al", 10.52, -10.6, -7.46], ["Al", 7.53, -1.87, -4.52], ["Al", 7.54, -1.59, -1.49], ["Al", 7.54, -1.53, 1.52], ["Al", 10.56, -7.58, -7.48], ["Al", 7.53, 1.47, 1.46], ["Al", 10.5, -13.99, -1.53], ["Al", 10.51, -10.61, -4.46], ["Al", 10.5, -10.28, -1.48], ["Al", 10.49, -10.54, 1.48], ["Al", 10.45, -10.66, 4.47], ["Al", 10.52, -7.52, -4.46], ["Al", 10.51, -7.51, -1.49], ["Al", 10.48, -7.54, 1.49], ["Al", 10.5, -7.51, 4.52], ["Al", 13.46, -13.65, -4.5], ["Al", 10.54, -4.58, -7.53], ["Al", 10.53, -4.55, -4.46], ["Al", 10.54, -4.55, -1.45], ["Al", 10.51, -4.55, 1.48], ["Al", 10.5, -4.54, 4.52], ["Al", 10.5, -1.63, -4.5], ["Al", 10.51, -1.56, -1.5], ["Al", 10.5, -1.56, 1.51], ["Al", 13.43, -7.62, -7.48], ["Al", 10.47, 1.5, 1.45], ["Al", 13.46, -13.68, -1.52], ["Al", 13.48, -10.61, -4.45], ["Al", 13.47, -10.62, -1.49], ["Al", 13.43, -10.62, 1.5], ["Al", 13.14, -10.63, 4.46], ["Al", 13.47, -7.56, -4.49], ["Al", 13.48, -7.55, -1.49], ["Al", 13.49, -7.59, 1.56], ["Al", 13.45, -7.61, 4.51], ["Al", 13.46, -7.64, 7.47], ["Al", 13.46, -4.54, -7.51], ["Al", 13.47, -4.51, -4.5], ["Al", 13.49, -4.53, -1.43], ["Al", 13.49, -4.58, 1.56], ["Al", 13.47, -4.57, 4.51], ["Al", 16.46, -10.64, -4.49], ["Al", 13.45, -1.53, -4.48], ["Al", 13.44, -1.49, -1.49], ["Al", 13.42, -1.46, 1.51], ["Al", 13.13, -1.51, 4.49], ["Al", 13.41, 1.52, 1.49], ["Al", 16.39, -4.54, -7.53], ["Al", 16.43, -13.7, -1.54], ["Al", 16.44, -10.97, -1.5], ["Al", 16.51, -10.7, 1.47], ["Al", 1.82, -13.65, 1.46], ["Al", 16.42, -7.55, -4.52], ["Al", 16.43, -7.3, -1.47], ["Al", 1.5, -10.67, -1.49], ["Al", 1.53, -10.69, 1.54], ["Al", 1.51, -10.97, 4.49], ["Al", 16.4, -4.54, -4.82], ["Al", 16.45, -4.54, -1.16], ["Al", 1.52, -7.95, -1.41], ["Al", 1.53, -7.62, 1.54], ["Al", 4.48, -13.34, -7.51], ["Al", 16.46, -1.51, -4.53], ["Al", 1.51, -4.48, -4.46], ["Al", 1.55, -4.22, -1.5], ["Al", 1.82, -4.48, 1.53], ["Al", 1.52, -1.52, -1.48], ["Al", 4.47, -7.57, -10.47], ["Ru", 17.94, -9.06, -6.01], ["Ru", 14.94, 2.98, 2.97], ["Ru", 3.01, -15.23, -6.02], ["Ru", 3.0, -15.25, -3.04], ["Ru", 2.94, -12.1, -6.01], ["Ru", 2.96, -12.21, -3.05], ["Ru", 3.09, -12.17, -0.06], ["Ru", 3.07, -12.19, 3.01], ["Ru", 2.95, -9.13, -9.04], ["Ru", 2.97, -9.07, -6.01], ["Ru", 3.02, -9.14, -3.01], ["Ru", 3.05, -9.19, 0.08], ["Ru", 3.02, -9.09, 3.06], ["Ru", 2.94, -6.05, -9.05], ["Ru", 2.94, -6.04, -5.94], ["Ru", 3.0, -6.03, -2.95], ["Ru", 3.03, -6.09, 0.02], ["Ru", 3.05, -6.03, 2.96], ["Ru", 3.01, -3.07, -6.04], ["Ru", 3.05, -3.0, -3.0], ["Ru", 3.04, -2.96, 0.06], ["Ru", 3.03, -0.05, 0.06], ["Ru", 6.0, -15.2, -6.0], ["Ru", 5.98, -15.26, -3.05], ["Ru", 5.97, -12.12, -5.99], ["Ru", 6.01, -12.24, -3.0], ["Ru", 6.04, -12.16, 0.0], ["Ru", 6.06, -12.2, 2.97], ["Ru", 6.04, -9.05, -8.91], ["Ru", 6.0, -9.06, -5.99], ["Ru", 6.03, -9.11, -3.07], ["Ru", 6.01, -9.12, 0.01], ["Ru", 6.01, -9.07, 3.05], ["Ru", 6.0, -9.12, 5.97], ["Ru", 6.0, -6.09, -8.96], ["Ru", 5.97, -6.05, -5.98], ["Ru", 5.95, -6.03, -2.98], ["Ru", 5.99, -6.06, 0.0], ["Ru", 6.0, -6.03, 2.97], ["Ru", 5.99, -3.09, -6.04], ["Ru", 6.02, -3.05, -2.99], ["Ru", 6.06, -3.01, 0.04], ["Ru", 6.06, -3.04, 3.02], ["Ru", 6.02, -0.05, 0.02], ["Ru", 8.99, -15.24, -3.07], ["Ru", 9.02, -12.13, -5.94], ["Ru", 9.02, -12.19, -2.95], ["Ru", 8.98, -12.17, -0.02], ["Ru", 9.01, -12.18, 2.93], ["Ru", 9.03, -9.1, -5.95], ["Ru", 8.99, -9.05, -3.02], ["Ru", 8.98, -9.03, 0.0], ["Ru", 9.0, -9.05, 3.03], ["Ru", 8.99, -9.1, 5.97], ["Ru", 9.05, -6.05, -9.01], ["Ru", 9.06, -6.01, -5.99], ["Ru", 9.01, -6.02, -2.95], ["Ru", 8.98, -6.04, 0.0], ["Ru", 9.04, -6.01, 2.99], ["Ru", 9.02, -3.12, -6.02], ["Ru", 9.04, -3.08, -2.97], ["Ru", 9.03, -3.05, 0.01], ["Ru", 9.02, -3.05, 3.0], ["Ru", 9.03, -0.06, -0.01], ["Ru", 12.01, -15.21, -3.06], ["Ru", 12.01, -12.1, -5.92], ["Ru", 11.97, -12.14, -2.96], ["Ru", 11.95, -12.15, 0.0], ["Ru", 11.91, -12.17, 2.93], ["Ru", 11.97, -9.09, -5.95], ["Ru", 12.01, -9.06, -3.0], ["Ru", 12.03, -9.05, 0.03], ["Ru", 11.92, -9.06, 2.99], ["Ru", 11.91, -9.09, 5.99], ["Ru", 12.01, -6.09, -9.0], ["Ru", 12.0, -6.06, -5.98], ["Ru", 12.03, -6.03, -2.97], ["Ru", 12.01, -6.06, 0.03], ["Ru", 11.99, -6.06, 3.01], ["Ru", 12.01, -6.06, 6.0], ["Ru", 12.01, -3.07, -5.99], ["Ru", 12.02, -3.04, -2.97], ["Ru", 12.03, -3.03, 0.03], ["Ru", 11.99, -3.07, 2.99], ["Ru", 11.94, -0.02, 0.0], ["Ru", 11.92, 0.02, 2.96], ["Ru", 14.94, -15.19, -3.03], ["Ru", 14.94, -12.17, -3.02], ["Ru", 14.9, -12.18, 0.03], ["Ru", 14.96, -12.15, 3.0], ["Ru", 14.94, -9.13, -5.93], ["Ru", 14.97, -9.08, -2.98], ["Ru", 14.98, -9.12, 0.02], ["Ru", 15.0, -9.14, 2.97], ["Ru", 14.96, -9.16, 5.95], ["Ru", 14.89, -6.06, -6.01], ["Ru", 14.96, -6.0, -3.0], ["Ru", 14.93, -6.08, 0.06], ["Ru", 15.0, -6.12, 3.08], ["Ru", 14.99, -6.09, 6.0], ["Ru", 14.92, -3.0, -6.02], ["Ru", 14.98, -2.99, -2.95], ["Ru", 14.99, -2.97, 0.09], ["Ru", 15.03, -3.0, 3.01], ["Ru", 14.95, 0.04, 0.0], ["Ru", 14.95, 0.01, 2.99]]}, "run_times": ["relaxations with the learned potential PET-MAD, and not DFT, 5 runs (55 to 225 atoms): 22 to 54 s each on 4 vCPUs (AMD EPYC).", "PBEsol relaxation, in VASP, 4 runs (212 to 225 atoms): 862 to 4,346 s each on 32 vCPUs (AMD EPYC, Intel Xeon).", "r²SCAN single point with optical matrix elements, in VASP, 6 runs (212 to 225 atoms): 1,491 to 4,162 s each on 32 vCPUs (AMD EPYC).", "PBEsol single point with optical matrix elements, in VASP, 6 runs (212 to 225 atoms): 1,278 to 2,962 s each on 32 vCPUs (AMD EPYC).", "LDA single point with optical matrix elements, in VASP, 6 runs (212 to 225 atoms): 1,109 to 2,894 s each on 32 vCPUs (AMD EPYC, Intel Xeon)."]}